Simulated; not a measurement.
{"formula": "Ca3MgN2", "space_group": "C2/m", "property": "one free layer's structure and bands, and the energy to peel it off the crystal", "method": {"name": "r²SCAN+rVV10", "program": "dft", "known_error": "In our tests its exfoliation energies lay within the wide scatter of measurements for three crystals and 35% under the one measurement for a fourth, and of gapless layers only graphene has been compared, whose work function it put 0.3 eV too low."}, "notes": ["The layer's values leave out spin–orbit coupling.", "The layer was relaxed with about 14 Å of vacuum between its images, keeping its symmetry, and wasn't tested for distortions or unstable vibrations. Its cell is converged to about 0.3% by its stress, with any steps made between relaxations in fixed cells.", "The space group and the ground state are the bulk crystal's, as are the sizes of the errors in the later notes, though their warnings about the method hold for the layer too."], "caution": "Some of these results are doubtful; see the notes after them.", "structure": {"free_layer": {"layer_group_in_its_standard_setting": "p2_1/m11", "cell": {"a": 3.494, "b": 11.668, "gamma": 90.0}, "columns": ["element", "x", "y", "height_Å"], "atoms": [["Ca", 0.75, 0.2981, -1.753], ["Ca", 0.25, 0.009, -1.422], ["Ca", 0.25, 0.5681, -1.121], ["Ca", 0.75, 0.4319, 1.121], ["Ca", 0.75, 0.991, 1.422], ["Ca", 0.25, 0.7019, 1.753], ["Mg", 0.75, 0.7926, -0.406], ["Mg", 0.25, 0.2074, 0.406], ["N", 0.75, 0.1236, -0.47], ["N", 0.25, 0.3741, -0.387], ["N", 0.75, 0.6259, 0.387], ["N", 0.25, 0.8764, 0.47]], "relaxed_in": "r²SCAN+rVV10"}, "bulk_crystal": {"cell": {"a": 15.189, "b": 3.485, "c": 11.941, "beta": 124.16}, "sites": [["Ca", "4i", 0.1426, 0, 0.2167], ["Ca", "4i", 0.3519, 0, 0.5226], ["Ca", "4i", 0.3543, 0, 0.0429], ["Mg", "4i", 0.1839, 0, 0.7449], ["N", "4i", 0.2449, 0, 0.124], ["N", "4i", 0.2528, 0, 0.63]], "relaxed_in": "r²SCAN+rVV10", "starting_structure": "a calculated one from the Alexandria database"}}, "values": {"exfoliation_energy_meV_per_Å2": 67.8, "exfoliation_energy_meV_per_atom": 235, "exfoliation_energy_from_a_better_stacking_meV_per_Å2": 68.9, "layer_band_gap_eV": 0.0, "layer_states_at_fermi_level_per_eV_per_atom": 0.45, "layer_work_function_eV": 3.51, "layer_magnetic_order": "none", "layer_thickness_between_outermost_nuclei_Å": 3.51, "layer_strain_when_freed_percent": {"least": -2.3, "greatest": 0.3}, "layer_spacing_in_the_crystal_Å": 6.28, "shortest_contact_between_layers_Å": 4.04}, "ground_state": {"method": "r²SCAN+rVV10", "program": "dft", "energy_above_hull_meV_per_atom": 60, "magnetic_order": "none"}, "notes_on_the_results": {"notes": ["Those differ slightly, which adds to the error of any difference between the runs, and can by itself fail a check.", "By an estimate from runs of rigid layers, the crystal would gain 1.1 meV/Å² by sliding its layers to another stacking.", "The shortest contact between the crystal's layers is Ca–Ca, which may be partly a chemical bond, unlike those in the van der Waals crystals of our tests."]}, "run_times": {"this_property": ["r²SCAN+rVV10 single point, 9 runs (12 atoms): from 11 s (80 k-points, cell with vacuum) to 49 s (880 k-points) on 16 vCPUs (AMD EPYC), summing to 5.4 min.", "r²SCAN+rVV10 relaxation in a fixed cell, 5 runs (12 atoms, 80 k-points, cell with vacuum): from 52 s (3 steps) to 2.0 min (6 steps) on 16 vCPUs (AMD EPYC), summing to 6.9 min.", "r²SCAN+rVV10 single point (12 atoms, 80 k-points, cell with vacuum): 24 s on 16 vCPUs (AMD EPYC).", "r²SCAN+rVV10 single point with band energies (12 atoms, 80 k-points, bands at 109 k-points, cell with vacuum): 36 s on 16 vCPUs (AMD EPYC).", "Together these used 3.6 vCPU-hours."]}}